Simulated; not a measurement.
{"material": "amorphous Zn₅₇In₂₉Sn₉Ga₅ oxide", "family": "amorphous oxide semiconductors", "design": {"base": "Zn", "second": "Sn", "second_percent": 9, "third": "In", "third_percent": 29, "fourth": "Ga", "fourth_percent": 5}, "nominal_atomic_percent": {"Ga": 2.21, "In": 12.83, "O": 55.75, "Sn": 3.98, "Zn": 25.22}, "method": "One cell of this glass, which learned potentials quenched from the melt and DFT then relaxed. One cell's values scatter about the glass's. Springs kept the hot anions from pairing. So fast a quench leaves more disorder than a real glass has, and the composition may really crystallise or unmix. VASP then calculated the cells in r²SCAN+rVV10 at one k-point, without spin. A cell counts as relaxed if no force is over 0.15 eV/Å. A learned potential proposes how the ions follow a strain or a field, and directions in which it slides are pinned. That can leave one cell's modulus a fifth too high. The moduli are Voigt's averages, an upper bound. Neighbours are counted within 1.32 times the cation's usual distance to its three nearest anions, and their means are over the cations. The mean bond length averages each kind of bond's median. The formation energy is from the elements' crystals and molecules, whose runs had their own cutoff and k-meshes, with no correction. The electrons' responses are plain r²SCAN's. ε∞ is from our DFT code, by perturbation theory on a 3×3×3 mesh, with the cells as VASP had relaxed them. The ions' part of κ is VASP's, with Born charges from a finite field at one k-point. The spectrum is VASP's, of independent electrons on a 3×3×3 mesh, with the empty bands raised by HSE06's shift. Tauc's line is fitted where α is 30,000 to 200,000 per cm, and no gap is given where it ends well below the cells' lowest transitions. The index is at 633 nm, from our DFT code's ε∞, with that spectrum's dispersion.", "check_against_measurements": {"summary": "Against measurements on dense films and bulk glasses of oxides and oxynitrides, this method's mean error, and its root-mean-square error in a change, were: density 1% low and 5% (45 cases); Young's modulus 18% low and 21% (29 cases); index 1% high and 3% (34 cases); dielectric constant κ 3% low and 37% (76 cases); Tauc gap 13% low and 23% (31 cases, and 1 with no value). Over amorphous materials of all sorts, they were 1% high and 2% for 50 bond lengths, and 1% high and 13% for 53 coordination numbers. No formation energy or thermal conductivity was compared. Those cases had ε∞ from VASP's finite field at one k-point, so the index and κ with our DFT code's ε∞ haven't been compared with measurements.", "properties": {"density": {"bar": "met", "least_change_taken_as_resolved": "12%"}, "Young's modulus": {"bar": "missed, with an error in a change of 21% (23% among films), against a bar of 11% and 64% for predicting no change", "least_change_taken_as_resolved": "26%"}, "refractive index": {"bar": "missed, with an error in a change of 4.1% among films, against a bar of 3.5% and 19% for predicting no change", "least_change_taken_as_resolved": "7%"}, "dielectric constant κ": {"bar": "missed, with an error in a change of 37% (45% among films), against a bar of 15% and 90% for predicting no change", "least_change_taken_as_resolved": "57%"}, "mean bond length": {"bar": "missed, with an error in a change of 2.7% among films, against a bar of 2% and 22% for predicting no change", "least_change_taken_as_resolved": "4%"}, "mean coordination number": {"bar": "missed, with an error in a change of 13% (15% among films), against a bar of 10% and 69% for predicting no change", "least_change_taken_as_resolved": "17%"}}}, "atoms_in_the_cell": {"Ga": 2, "In": 12, "O": 54, "Sn": 4, "Zn": 25}, "density_g_per_cm3": 6.107, "youngs_modulus_gpa": 95.954, "mean_coordination": 4.744, "mean_bond_length_angstrom": 2.045, "formation_energy_ev_per_atom": -1.661, "static_dielectric_constant": 13.528, "refractive_index": 2.168, "bulk_modulus_gpa": 104.364, "shear_modulus_gpa": 35.624, "electronic_dielectric_constant": 4.367, "hse06_gap_between_levels_at_gamma_ev": 2.142, "failures": [], "structure_from_the_learned_potential": {"cubic_cell_side_angstrom": 10.715, "positions_angstrom": {"Ga": [[7.235, 2.648, 2.365], [2.403, 4.891, 3.934]], "In": [[9.705, 7.772, 4.057], [8.821, 7.962, 7.444], [0.004, 0.056, 7.679], [1.329, 6.477, 6.648], [2.005, 1.383, 5.108], [6.423, 4.719, 8.339], [5.947, 9.641, 8.959], [9.263, 8.413, 0.45], [4.023, 5.242, 1.103], [5.249, 2.118, 10.274], [6.512, 7.191, 0.384], [10.106, 3.131, 7.467]], "O": [[1.338, 1.031, 1.195], [8.504, 6.322, 10.69], [0.255, 1.127, 3.891], [1.619, 10.414, 9.106], [1.328, 2.553, 6.792], [0.271, 9.027, 2.926], [9.943, 9.056, 8.775], [3.942, 2.256, 6.138], [9.26, 10.454, 1.082], [4.942, 3.176, 8.485], [10.405, 6.28, 2.661], [5.619, 2.45, 3.349], [1.064, 5.111, 5.115], [4.533, 10.041, 7.466], [3.271, 5.276, 7.365], [5.204, 7.184, 7.504], [7.259, 9.25, 7.206], [6.456, 0.978, 8.74], [4.212, 0.366, 10.558], [7.482, 4.46, 2.0], [2.232, 3.105, 3.487], [2.725, 5.827, 10.284], [8.071, 6.086, 7.771], [8.306, 6.143, 4.411], [10.328, 7.584, 6.077], [7.108, 1.872, 0.602], [8.177, 1.379, 3.279], [2.951, 7.223, 5.274], [4.216, 3.223, 0.993], [8.438, 9.448, 4.36], [9.323, 1.105, 6.483], [4.213, 4.893, 4.394], [5.849, 10.028, 2.234], [2.269, 7.781, 8.144], [7.88, 7.736, 2.098], [8.191, 3.612, 8.62], [0.418, 7.627, 0.238], [2.944, 8.742, 2.095], [10.333, 4.23, 10.668], [5.466, 5.681, 9.936], [2.59, 6.008, 2.484], [3.29, 0.593, 3.539], [5.523, 7.775, 4.613], [2.276, 2.887, 9.452], [1.486, 10.395, 6.24], [7.307, 9.066, 10.433], [0.3, 5.063, 8.109], [9.203, 3.733, 5.665], [6.057, 4.721, 6.217], [9.97, 1.522, 9.122], [6.062, 0.272, 5.445], [5.342, 6.563, 2.044], [4.716, 8.267, 10.151], [9.961, 3.594, 2.734]], "Sn": [[9.37, 5.056, 1.446], [3.87, 6.787, 8.973], [3.026, 3.279, 7.662], [4.603, 6.232, 5.843]], "Zn": [[5.201, 3.327, 5.007], [3.71, 2.27, 2.542], [10.104, 4.836, 4.254], [6.937, 6.082, 3.082], [9.316, 5.277, 9.182], [6.856, 8.801, 3.399], [2.706, 9.655, 7.47], [9.614, 10.574, 3.08], [1.288, 7.442, 1.931], [1.795, 10.264, 2.658], [10.497, 0.836, 0.092], [2.423, 1.078, 10.224], [7.933, 10.659, 5.849], [0.697, 2.421, 2.426], [5.333, 1.149, 7.071], [7.978, 5.195, 6.01], [8.073, 1.833, 9.382], [4.273, 9.549, 1.009], [9.365, 2.07, 4.649], [3.766, 7.591, 3.408], [7.307, 10.656, 1.1], [1.077, 8.583, 9.518], [1.302, 4.592, 9.852], [5.298, 0.478, 3.718], [5.584, 9.074, 6.085]]}}, "structure_relaxed_by_dft": {"cubic_cell_side_angstrom": 10.688, "positions_angstrom": {"Ga": [[7.22, 2.648, 2.358], [2.385, 4.874, 3.916]], "In": [[9.686, 7.749, 4.043], [8.8, 7.955, 7.426], [0.012, 0.062, 7.669], [1.326, 6.465, 6.637], [2.004, 1.388, 5.094], [6.41, 4.716, 8.318], [5.92, 9.626, 8.941], [9.249, 8.405, 0.432], [4.02, 5.215, 1.103], [5.251, 2.12, 10.234], [6.495, 7.176, 0.396], [10.076, 3.129, 7.459]], "O": [[1.352, 1.032, 1.195], [8.476, 6.307, 10.659], [0.253, 1.116, 3.883], [1.624, 10.383, 9.085], [1.314, 2.548, 6.776], [0.271, 8.989, 2.909], [9.915, 9.04, 8.772], [3.916, 2.251, 6.112], [9.249, 10.435, 1.079], [4.926, 3.18, 8.454], [10.386, 6.245, 2.661], [5.599, 2.449, 3.332], [1.054, 5.099, 5.113], [4.518, 10.018, 7.439], [3.257, 5.269, 7.339], [5.204, 7.153, 7.499], [7.231, 9.231, 7.199], [6.443, 0.98, 8.712], [4.232, 0.356, 10.508], [7.442, 4.467, 1.988], [2.213, 3.086, 3.474], [2.714, 5.805, 10.267], [8.037, 6.086, 7.76], [8.28, 6.137, 4.401], [10.305, 7.568, 6.064], [7.101, 1.876, 0.593], [8.148, 1.362, 3.277], [2.947, 7.217, 5.261], [4.209, 3.2, 0.979], [8.427, 9.421, 4.362], [9.303, 1.105, 6.476], [4.195, 4.879, 4.383], [5.834, 9.998, 2.225], [2.265, 7.756, 8.125], [7.877, 7.718, 2.093], [8.17, 3.606, 8.599], [0.41, 7.573, 0.226], [2.93, 8.717, 2.079], [10.299, 4.194, 10.649], [5.452, 5.654, 9.933], [2.577, 5.982, 2.461], [3.285, 0.583, 3.536], [5.526, 7.751, 4.606], [2.268, 2.874, 9.428], [1.478, 10.374, 6.219], [7.286, 9.05, 10.407], [0.299, 5.057, 8.091], [9.173, 3.722, 5.659], [6.047, 4.705, 6.194], [9.96, 1.53, 9.096], [6.058, 0.289, 5.432], [5.311, 6.562, 2.052], [4.701, 8.243, 10.124], [9.896, 3.568, 2.729]], "Sn": [[9.335, 5.047, 1.439], [3.86, 6.761, 8.958], [3.011, 3.277, 7.64], [4.6, 6.22, 5.825]], "Zn": [[5.201, 3.318, 4.993], [3.687, 2.243, 2.519], [10.067, 4.821, 4.247], [6.893, 6.066, 3.095], [9.296, 5.284, 9.163], [6.85, 8.783, 3.389], [2.699, 9.608, 7.435], [9.593, 10.549, 3.075], [1.293, 7.412, 1.917], [1.786, 10.238, 2.661], [10.481, 0.85, 0.094], [2.434, 1.071, 10.2], [7.92, 10.631, 5.843], [0.673, 2.416, 2.41], [5.315, 1.159, 7.047], [7.967, 5.195, 6.004], [8.064, 1.818, 9.349], [4.258, 9.524, 1.001], [9.337, 2.066, 4.643], [3.768, 7.568, 3.385], [7.295, 10.635, 1.094], [1.089, 8.556, 9.506], [1.291, 4.58, 9.844], [5.289, 0.476, 3.706], [5.574, 9.061, 6.061]]}}, "run_times": ["r²SCAN response to a field in our DFT code, 4 runs (97 to 102 atoms): 27 to 36 s each on one H100."]}